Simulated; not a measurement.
{"formula": "Ti3TlN", "space_group": "Pm-3m", "property": "plasma frequency and Fermi velocity", "method": {"name": "r²SCAN", "program": "The DFT code and BoltzTraP2 26.3.1", "known_error": "In our tests on 28 metals, its plasma frequencies missed the measured ones by 13% in the median and were mostly too high, most of all in the magnets Fe and FeSn, at 1.7 and 2.6 times the measured."}, "notes": ["BoltzTraP2 interpolated the bands from 2176 irreducible k-points. The sums over the Fermi surface are at 300 K, without spin–orbit coupling, averaged over magnetic domains. The plasma frequency is Drude's, unscreened. All electrons are taken to have one mean free path λ, which isn't calculated. Correlations that make electrons heavier are left out.", "These are the figures of the magnetic order that is given, and can change much with that order.", "The remaining notes are on the crystal's structure and ground state.", "A real form can lie above another if it is made at high pressure or temperature. DFT can also misrank two forms, as r²SCAN puts rutile above anatase, and hcp Co above bcc."], "caution": "The crystal's structure or ground state is in some doubt; see the notes after the results.", "values": {"plasma_frequency_eV": 1.13, "rms_fermi_velocity_1e5_m_per_s": 1.54, "resistivity_times_mean_free_path_1e-16_ohm_m2": 66.1}, "structure": {"cell": {"a": 4.207}, "sites": [["Ti", "3c", 0, 0.5, 0.5], ["Tl", "1a", 0, 0, 0], ["N", "1b", 0.5, 0.5, 0.5]], "relaxed_in": "r²SCAN", "starting_structure": "a calculated one from the Materials Project"}, "ground_state": {"method": "r²SCAN", "program": "dft", "energy_above_hull_meV_per_atom": 37, "magnetic_order": "antiferromagnetic"}, "notes_on_the_results": {"notes": ["On their own k-mesh, these sums have 0.31 states per eV and atom at the Fermi level.", "The remaining notes are on the crystal's structure and ground state.", "The crystal lies 37 meV per atom above another structure of this formula, one from OQMD in space group Cmcm.", "DFT often gives a metal weak moments that the real one lacks, so this one's may not be real.", "In its magnetic order, a distortion strains the crystal by up to 2.5% and shifts atoms by up to 0.03 Å, which is averaged out in the structure that is given."]}, "run_times": {"this_property": ["r²SCAN single point with band energies, 11 runs (10 atoms, 864 k-points, spin-polarised): from 25 s (bands at 60 k-points) to 80 s (bands at 725 k-points) on 16 vCPUs (AMD EPYC), summing to 9.3 min.", "BoltzTraP2, band interpolation and Boltzmann transport, 5 runs (10 atoms, 14 bands): from 5 s (60 irreducible k-points) to 37 s (2,176 irreducible k-points) on 4 vCPUs (Intel Xeon), summing to 65 s.", "Together these used 2.6 vCPU-hours."]}}